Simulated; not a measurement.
{"formula": "YRh2GeSi", "space_group": "I4mm", "property": "electric field gradients and quadrupole couplings", "method": {"name": "r²SCAN", "program": "dft", "known_error": "In our tests on 74 crystals, 83 quadrupole couplings of various elements lay typically 10% from the measured ones, and within 25% four times in five, though small ones can be far off."}, "notes": ["The gradients are for atoms at rest. Vzz is the tensor's principal value of largest size. A coupling is the size of eQVzz/h, for the isotope's tabulated quadrupole moment Q (Stone, IAEA, INDC(NDS)-0833, 2021)."], "caution": "Some of these results are doubtful; see the notes after them.", "structure": {"cell": {"a": 4.072, "c": 10.134}, "sites": [["Y", "2a", 0, 0, 0], ["Rh", "4b", 0, 0.5, 0.2434], ["Ge", "2a", 0, 0, 0.3808], ["Si", "2a", 0, 0, 0.6256]], "relaxed_in": "r²SCAN", "starting_structure": "a calculated one from the Open Quantum Materials Database"}, "values": {"sites": {"Y": {"Vzz_1e21_V_per_m2": -3.22, "asymmetry": 0.0}, "Rh": {"Vzz_1e21_V_per_m2": -1.69, "asymmetry": 0.52}, "Ge": {"Vzz_1e21_V_per_m2": 1.61, "asymmetry": 0.0, "Vzz_axis": "along c (towards a neighbouring Si)", "isotope": "73Ge", "quadrupole_coupling_size_MHz": 7.65, "highest_NQR_line_MHz": 1.28}, "Si": {"Vzz_1e21_V_per_m2": 1.82, "asymmetry": 0.0}}}, "ground_state": {"method": "r²SCAN", "program": "dft", "energy_above_hull_meV_per_atom": 0, "magnetic_order": "none"}, "notes_on_the_results": {"notes": ["By Löwdin's projections, Ge's p orbital along the axis of Vzz holds 0.94 electrons, and the two across it 1.04 each on average. These counts move charge from anions to cations, so they compare only between sites with like neighbours, and to about 0.03 electron. In our tests an imbalance of under 0.2 electron followed the gradient poorly.", "At Y, Rh and Si, a coarser mesh of k-points may change the gradient by up to a quarter, or by 0.04 × 10²¹ V/m² where it is small."]}, "run_times": {"this_property": ["r²SCAN single point with electric field gradients, 2 runs (5 atoms): 20 s (2,304 k-points) and 38 s (4,608 k-points) on 4 vCPUs (AMD EPYC).", "r²SCAN single point (5 atoms, 1,125 k-points): 15 s on 4 vCPUs (AMD EPYC).", "Together these used 4.9 vCPU-minutes."]}}